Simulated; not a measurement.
{"formula": "Cs4CuAgAs2", "space_group": "C2/m", "property": "spin–orbit splittings at the band edges", "method": {"name": "r²SCAN with spin–orbit coupling", "program": "dft", "known_error": "In our tests on 11 semiconductors with no atom heavier than tellurium, r²SCAN's split-off energies were typically 5% under the measured ones (in Carrier and Wei, arXiv:cond-mat/0403409), while its gaps are usually too narrow, and its spin splittings have had only one test against measurement (Sakano et al., arXiv:1205.3005)."}, "notes": ["The bands, and so the gap, were made self-consistent with spin–orbit coupling, with no atom moved.", "The crystal has an inversion, which with time reversal keeps every level twofold, so no band's spins are split.", "Coordinates of k are in the reciprocal axes of the conventional cell.", "The remaining notes are on the crystal's structure and ground state.", "The gap in r²SCAN+rVV10 is typically 20 to 30% too narrow, by our tests."], "structure": {"cell": {"a": 7.855, "b": 11.091, "c": 6.358, "beta": 91.26}, "sites": [["Cs", "8j", 0.1497, 0.3306, 0.251], ["Cu", "2a", 0, 0, 0], ["Ag", "2c", 0, 0, 0.5], ["As", "4i", 0.2325, 0, 0.2322]], "relaxed_in": "r²SCAN+rVV10", "starting_structure": "a calculated one from the Open Quantum Materials Database"}, "values": {"r²SCAN_gap_without_the_coupling_eV": 1.16, "r²SCAN_gap_with_the_coupling_eV": 1.16, "valence_top_at": "Γ", "conduction_bottom_at": "zone-boundary point k = (0.5, 0.5, 0)", "valence_spin_splitting_meV": 0, "valence_spin_splitting_coefficient_α_eV_Å": 0, "conduction_spin_splitting_meV": 0, "conduction_spin_splitting_coefficient_α_eV_Å": 0}, "ground_state": {"method": "r²SCAN+rVV10", "program": "dft", "energy_above_hull_meV_per_atom": 2, "magnetic_order": "none"}, "notes_on_the_results": {"notes": ["Without the coupling, neither edge is a threefold level that lies clear of the other bands, so no split-off energy is given."]}, "run_times": {"this_property": ["r²SCAN single point, 2 runs (8 atoms): 4 s (36 k-points) and 9 s (144 k-points) on 4 vCPUs (AMD EPYC).", "r²SCAN single point with band energies, 2 runs (8 atoms, 36 k-points): 8 s (bands at 27 k-points) and 14 s (bands at 79 k-points) on 4 vCPUs (AMD EPYC).", "r²SCAN+SOC single point with band energies (8 atoms, 36 k-points, with a search for the band edges over many further k-points): 8 s on 16 vCPUs (AMD EPYC).", "Together these used 4.5 vCPU-minutes."]}}